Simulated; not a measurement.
{"title": "Selective deposition: a molecule's loss from a full layer of MeSH [methanethiol] on bare Cu(111), by H₂O [water]", "notation": "A star marks what is bound to the surface. Where an atom or a bond is called the face's, it may be the layer's.", "scope": "Only a few sorts of loss were searched, and “the by-product” is whatever leaves the layer. The co-reactant has to react within the layer. Any that splits elsewhere on the metal and diffuses in is left out. No other isomer of what leaves was searched.", "series": [{"series": "Selective deposition: a molecule's loss from a layer of MeSH [methanethiol] on each surface, by H₂O [water]", "what_changes": "the surface"}, {"series": "Selective deposition: a molecule's loss from a layer of each inhibitor on bare Cu(111), by H₂O [water]", "what_changes": "the inhibitor"}, {"series": "Selective deposition: a molecule's loss from a layer of MeSH [methanethiol] on bare Cu(111), by each co-reactant", "what_changes": "the co-reactant"}], "method": {"slab": "The slab was cut from the bulk crystal, with 4 atomic layers. The lowest 2 are held at the bulk's places. Its pattern was then repeated in a wider cell. It carries a layer of CH₃S from MeSH, held by S–Cu bonds (MeSH → CH₃S* + ½ H₂), with 9 in the cell, or 6.1 per nm². Learned potentials proposed that packing, and it's full by our own criterion. For each sort of loss up to three molecules were tried, from the half that the potential finds better held (or the nearest pairs, for a disulfide), and the easiest is given. A weaker one may go sooner, and the last ones later. For this record DFT relaxed all but the 54 held atoms of the slab's 153 (Cu₁₀₈C₉H₂₇S₉), in a periodic cell of 13.08 by 13.08 Å at 120° (1.48 nm²) that is 25 Å high.", "dft": "Plane-wave PAW DFT, with a cutoff of 540 eV (around which the plane waves fade out), a 2×2 mesh of k-points shifted from Γ by 0.5 and 0.5 of a step, Gaussian smearing of 0.2 eV and a dipole correction. Each gas is one molecule in a box, at the same cutoff. Structures were converged on r²SCAN+rVV10's own forces, to 0.03 eV/Å unless a doubt says otherwise, by our optimiser, in which a learned potential only chooses the next point. Each energy is then a single point with a search for lower electronic states, magnetic ones included. The values in optB88-vdW, rev-vdW-DF2 and RPBE are such single points on r²SCAN+rVV10's structures, and not those methods' own minima or saddles. RPBE has no dispersion term, so can put a state that dispersion binds, as it does a large adsorbed molecule, far too high.", "search_for_poses": "The bound state is the lowest unreacted one that the searches for reactions met, so only places near the reacting sites were tried.", "search_for_reactions": "The sorts of reaction were chosen by rule, from the molecule's groups and the face's sites. Each was searched with the potential PET-MAD (PET-MAD-S 1.6, learned from r²SCAN without spin), with D3(BJ) added, from many docked starts at a few sites of each kind, by climbing from half-made bonds and by driving them. DFT followed the likeliest paths of the likeliest sorts, going by their tops and by how firmly their products are held. A product is its own path's, and a lower one may lie at another site. A saddle has a negative curvature in DFT, and was followed down on both sides. No barrier was searched for between the gas, the bound state and a path's own start. A lower path, or another reaction altogether, may exist.", "warnings": "The optimiser's points go through the program's interface for dynamics, which can warn of a trajectory's energy whenever the search jumps to an unrelated structure. A real change of electronic state at a given structure shows against its single point, and is then listed as a doubt.", "states": "All of these are r²SCAN+rVV10's, unless a key names another method. An atom's number is its place in the cell, and a bonded neighbour is any atom within about 1.3 times the sum of the covalent radii, which at a saddle can be a mere contact. Energies count from the surface before the step, with any arriving gas far away. An imaginary wavenumber is from DFT's curvature along a direction that the optimiser's model gave, so its size is a lower limit. Where a molecule has no bound empty level, its LUMO is a state of its box. The dipole is the whole cell's, and is positive where its positive end is on top. Lists of vibrations hold the other atoms still, and so can give a smaller imaginary one. Positions are those of the molecule and the atoms that hold it, with the vacuum along +z."}, "known_errors": ["This method's transition states missed our check against measurements: r²SCAN+rVV10 put 18 of 19, mostly of small molecules on silicon and metals, lower against the gas than experiments do, and was off by 0.38 eV on average (76% of their mean size, or 3.7 decades in a rate at 250 °C), and rev-vdW-DF2 by 0.30 eV (59%). A second check judged r²SCAN+rVV10's mean errors by pass marks that we fixed beforehand. Its measurements are mostly of small molecules, and its desorptions mostly of weakly bound ones, near 200 K. The 55 free-energy barriers to desorption from metals were 22% off, mostly too high, which passes, but is no better than guessing one value for all (rev-vdW-DF2 was 30% off, mostly too low, and misses). Without Au and Ag r²SCAN+rVV10's error is 32%, which would miss. The 31 on bare oxides and graphite were 18% off, which passes (rev-vdW-DF2 was 29% off, and misses). The 20 prefactors of desorption were 1.5 decades off, mostly too high, which only just passes, but is no better than guessing one value for all. The 16 free-energy barriers to a first reaction on metals were 26% off, mostly too low, which misses (rev-vdW-DF2 was 26% off, mostly too low, and misses). The 14 free-energy barriers to a layer's decomposition on metals were 51% off, mostly too high, which misses, and is no better than guessing one value for all (rev-vdW-DF2 was 50% off, and misses). The worst was four times too high, in a perfect layer that left its fragments no free site, and 3 more layers gave no value. The 10 chances that a precursor reacts at a collision were 4.2 decades off, too high in 8, which misses, and is no better than guessing one value for all (rev-vdW-DF2 was 4.0 decades off, too high in 8, and misses). About half of those references are our estimates from the dose that saturates a face, whereas the calculation is for its best site. The 12 chances that H₂ or CH₄ reacts at a collision with a metal were 1.6 decades off, too high in 12, which passes (rev-vdW-DF2 was 1.0 decades off, too high in 10, and passes). The 43 full layers' densities were 27% off, which misses. On metals the outcome was right for 42 of 43 molecules that react on heating, and 18 of 27 that leave whole, which misses. Another 5 of its slowest cases hadn't ended. No rate was checked for a precursor of Mo, Ru or Hf, on a native oxide, or for any precursor on a layer.", "Outside the rates, energies are electronic ones, extrapolated to no smearing, with no zero-point, thermal or entropy terms and no spin–orbit coupling. They hold for this slab and coverage, and the slab's size wasn't varied for this case.", "The layer is one small, perfect patch, and its neighbours' rearranging adds noise to every energy. A molecule beside a gap, a step or an earlier loss may go much sooner. One that has made further bonds to the face or to its neighbours, which this layer leaves out, may go much later.", "These are calculated steps on ideal slabs, and no forecast of whether or where a film grows, even where the methods agree. A rule that we built on such steps called 22 of 50 published cases of selective deposition rightly (44%), where always saying “no selectivity” gets 25."], "binding": {"value": {"quantity": "adsorption energy, which is negative where it binds. With its sign turned it's the barrier to desorption, if none lies in the way of adsorption", "eV": {"r²SCAN+rVV10": -0.3, "optB88-vdW": -0.28, "rev-vdW-DF2": -0.24, "RPBE": 0.05}, "agreement": "The slab's 3 methods with dispersion agree on the sign, and span 0.06 eV, or 20% of r²SCAN+rVV10's value. RPBE, without dispersion, has the opposite sign to r²SCAN+rVV10."}, "held_by": "1 hydrogen bond between its H and the face's S", "shortest_distances_Å": {"its H to the face's S": 2.38}, "states": {"the surface alone": {"bonded_neighbours_Å": {"S115": "C114 1.84, Cu104 2.26, Cu85 2.30, Cu105 2.36", "S145": "C144 1.84, Cu82 2.24, Cu100 2.28"}, "bader_charges_e": {"S115": -0.46, "S145": -0.41}, "work_function_eV": 3.33, "dipole_e_Å": 1.32}, "the free molecule": {"bonded_neighbours_Å": {"O154": "H155 0.96, H156 0.96", "H156": "O154 0.96"}, "bader_charges_e": {"O154": -1.13, "H156": 0.57}, "homo_lumo_gap_eV": {"r²SCAN+rVV10": 7.22}}, "the bound molecule": {"bonded_neighbours_Å": {"S115": "C114 1.84, Cu105 2.25, Cu104 2.28, Cu85 2.71", "S145": "C144 1.84, Cu82 2.26, Cu100 2.28", "O154": "H155 0.96, H156 0.97", "H156": "O154 0.97"}, "bader_charges_e": {"S115": -0.43, "S145": -0.43, "O154": -1.16, "H156": 0.58, "sum over the atoms from the gas": -0.03}, "work_function_eV": 3.53, "dipole_e_Å": 1.15}}, "vibrations": {"method": "r²SCAN+rVV10, harmonic, with imaginary wavenumbers written as negative", "moving_atoms": "H2O", "zero_point_energy_less_the_reactants_eV": 0.05, "wavenumbers_per_cm": [3857, 3604, 1631, 449, 242, 129, 105, 64, 29]}, "positions_Å": "Cu82 -1.51 5.00 12.18; Cu85 2.88 5.04 12.10; Cu100 -1.49 7.56 12.19; Cu104 0.72 6.25 12.17; Cu105 2.94 7.52 12.17; C114 2.74 5.42 15.09; S115 1.97 6.71 14.03; C144 -3.22 6.28 15.11; S145 -1.72 6.26 14.04; O154 0.03 5.55 16.73; H155 -0.71 5.04 17.06; H156 -0.21 5.73 15.80"}, "reactions": [{"sort": "the group's replacement by the co-reactant", "equation": "CH₃S* + H₂O → MeSH + OH*", "reacting_bonds": {"where_the_path's_search_began": "at a Cu atom bonded to nine Cu and one S, for the first molecule that was tried", "bonds_to_form": ["H155–S145"], "bonds_to_break": ["O154–H155"], "pairs_that_the_search_drew_together": ["O154–Cu100"], "bonds_free_to_break_or_stay": ["S145–Cu82", "S145–Cu100"]}, "outcome": "One saddle was found on the path.", "doubts": ["Some of these results are doubtful; see the notes after them."], "values": [{"quantity": "barrier, from the bound molecule to the highest saddle", "eV": {"r²SCAN+rVV10": 0.93, "optB88-vdW": 0.89, "rev-vdW-DF2": 0.94, "RPBE": 1.37}, "agreement": "The slab's 3 methods with dispersion span 0.05 eV, or 5% of r²SCAN+rVV10's value."}, {"quantity": "energy of the highest saddle, from the reactants apart", "eV": {"r²SCAN+rVV10": 0.62, "optB88-vdW": 0.62, "rev-vdW-DF2": 0.69, "RPBE": 1.42}, "agreement": "The slab's 3 methods with dispersion agree on the sign, and span 0.07 eV, or 11% of r²SCAN+rVV10's value. RPBE, without dispersion, has the same sign as r²SCAN+rVV10."}, {"quantity": "reaction energy with all the products on the surface, from the reactants apart", "eV": {"r²SCAN+rVV10": 0.6, "optB88-vdW": 0.62, "rev-vdW-DF2": 0.72, "RPBE": 1.48}, "agreement": "The slab's 3 methods with dispersion agree on the sign, and span 0.12 eV, or 20% of r²SCAN+rVV10's value. RPBE, without dispersion, has the same sign as r²SCAN+rVV10."}, {"quantity": "reaction energy with the by-product in the gas, from the reactants apart", "eV": {"r²SCAN+rVV10": 1.05, "optB88-vdW": 0.99, "rev-vdW-DF2": 1.04, "RPBE": 0.59}, "agreement": "The slab's 3 methods with dispersion agree on the sign, and span 0.06 eV, or 6% of r²SCAN+rVV10's value. RPBE, without dispersion, has the same sign as r²SCAN+rVV10."}, {"quantity": "desorption energy of the by-product, which includes the surface's relaxation afterwards, with no barrier searched for", "eV": {"r²SCAN+rVV10": 0.45, "optB88-vdW": 0.37, "rev-vdW-DF2": 0.32, "RPBE": -0.88}, "agreement": "The slab's 3 methods with dispersion agree on the sign, and span 0.13 eV, or 29% of r²SCAN+rVV10's value. RPBE, without dispersion, has the opposite sign to r²SCAN+rVV10."}], "states": [{"state": "the path's start", "is": "a minimum", "energy_eV": 0.49, "lengths_Å": {"H155–S145": 1.84, "O154–H155": 1.03, "O154–Cu100": 2.1, "S145–Cu82": 2.31, "S145–Cu100": 3.6}, "other_bonds_since_the_reactants": "Cu99–O154 formed, and Cu85–S115 and Cu107–S130 parted"}, {"state": "the saddle", "is": "a saddle", "energy_eV": 0.62, "lengths_Å": {"H155–S145": 1.45, "O154–H155": 1.39, "O154–Cu100": 2.02, "S145–Cu82": 2.45, "S145–Cu100": 3.58}, "angles_deg": {"O154–H155–S145": 156, "Cu82–S145–H155": 78, "Cu100–S145–H155": 37}, "imaginary_wavenumber_per_cm": 155, "bonded_neighbours_Å": {"Cu82": "S145 2.45, 9 Cu at 2.47 to 2.64", "Cu100": "O154 2.02, 9 Cu at 2.45 to 2.62", "S145": "H155 1.45, C144 1.83, Cu82 2.45", "O154": "H156 0.98, Cu100 2.02, Cu99 2.06", "H155": "S145 1.45"}, "bader_charges_e": {"Cu82": 0.11, "Cu100": 0.21, "S145": -0.28, "O154": -1.19, "H155": 0.34}, "work_function_eV": 3.39, "dipole_e_Å": 1.27, "other_bonds_since_the_reactants": "Cu99–O154 formed, and Cu85–S115 and Cu107–S130 parted"}, {"state": "the path's end", "is": "a minimum", "energy_eV": 0.6, "lengths_Å": {"H155–S145": 1.34, "O154–H155": 2.13, "O154–Cu100": 2.03, "S145–Cu82": 2.45, "S145–Cu100": 3.47}, "bonded_neighbours_Å": {"Cu82": "S145 2.45, 9 Cu at 2.48 to 2.60", "Cu100": "O154 2.03, 9 Cu at 2.44 to 2.64", "S145": "H155 1.34, C144 1.82, Cu82 2.45", "O154": "H156 0.97, Cu99 1.98, Cu100 2.03, Cu95 2.13", "H155": "S145 1.34"}, "bader_charges_e": {"Cu82": 0.1, "Cu100": 0.21, "S145": 0.01, "O154": -1.21, "H155": 0.04}, "work_function_eV": 3.29, "dipole_e_Å": 1.35, "other_bonds_since_the_reactants": "Cu90–S150, Cu95–O154 and Cu99–O154 formed, and Cu85–S115 parted"}, {"state": "the surface after the step", "is": "a minimum", "lengths_Å": {"O154–Cu100": 2.02}, "bonded_neighbours_Å": {"Cu82": "O154 2.03, 9 Cu at 2.47 to 2.60", "Cu100": "O154 2.02, 9 Cu at 2.48 to 2.60", "O154": "H156 0.96, Cu99 2.02, Cu100 2.02, Cu82 2.03"}, "bader_charges_e": {"Cu82": 0.19, "Cu100": 0.23, "O154": -1.21}, "work_function_eV": 3.4, "dipole_e_Å": 1.26, "other_bonds_since_the_reactants": "Cu82–O154 and Cu99–O154 formed, and Cu85–S115 and Cu107–S130 parted"}, {"state": "the leaving gas", "is": "a molecule of CH₄S", "lengths_Å": {"H155–S145": 1.34}, "bonded_neighbours_Å": {"S145": "H155 1.34, C144 1.81", "H155": "S145 1.34"}, "bader_charges_e": {"S145": 0.02, "H155": -0.06}, "homo_lumo_gap_eV": {"r²SCAN+rVV10": 5.4}}], "vibrations_at_its_top": {"method": "r²SCAN+rVV10, harmonic, with imaginary wavenumbers written as negative", "moving_atoms": "CH5OS", "zero_point_energy_less_the_reactants_eV": -0.03, "wavenumbers_per_cm": [3474, 3145, 3116, 3026, 1460, 1455, 1438, 1325, 1181, 978, 953, 860, 689, 637, 603, 375, 229, 189, 185, 163, 133, 121, 101, -163]}, "positions_Å": {"the saddle": "Cu82 -1.46 4.96 12.31; Cu99 -3.64 6.29 12.16; Cu100 -1.43 7.57 12.12; C144 -2.73 4.75 15.78; S145 -1.27 5.14 14.75; H146 -2.63 5.33 16.71; H147 -3.64 5.03 15.27; H148 -2.74 3.69 16.02; O154 -2.69 7.29 13.68; H155 -1.87 6.42 14.40; H156 -3.12 8.04 14.12", "the surface after the step": "Cu82 -1.46 4.99 12.17; Cu99 -3.65 6.28 12.11; Cu100 -1.44 7.59 12.15; O154 -2.20 6.31 13.51; H156 -2.48 6.36 14.44"}, "notes_on_the_results": {"doubts": ["The path's start lies 0.79 eV above the adsorbed complex. No path up to it was converged, so a higher saddle may lie there.", "Another proposed path, which might be lower, came to nothing in DFT. The path has a hump, at which no saddle was found."]}}], "rates": {"about": "Rates are by transition-state theory, from each named method's energies on r²SCAN+rVV10's structures, with a value for each temperature. The spread is the range of the methods' logarithms. rev-vdW-DF2 and optB88-vdW are close kin, so their agreement shows little. Gases are ideal, with their translation, rigid rotation, symmetry number and spin. Calculated vibrations are r²SCAN+rVV10's harmonic ones, of the whole molecule and of the surface's light atoms that it engages. A small imaginary one counts as real, and any under 50 cm⁻¹ is raised to that. Every site is taken to cover 0.2 nm², to match the calculated one, to ignore its neighbours and to trap each molecule that strikes it while it's empty. Desorption follows from that by detailed balance. “At once” marks a constant over kT/h, about 10¹³ s⁻¹, where this theory fails and no spread is given. A reaction's rate is how fast an unreacted site is converted for good, if that were its only reaction. A layer's group that leaves as a molecule counts as lost only once it's in the gas. The rate includes the wait for a molecule, so it can't exceed the collisions, and methods that all reach that limit may still differ on the barrier. Tunnelling, other conformers and a weakly bound molecule's free gliding are left out, so the spread isn't the whole error. These are single steps on an ideal face, and not rates of growth.", "celsius": [150, 250, 350, 450], "gas_pressure_Pa": 10, "log10_collisions_with_a_site_per_second": [4.8, 4.7, 4.7, 4.7], "the_whole_molecule": {"vibrations": "calculated", "entropy_of_adsorption_J_per_mol_K_at_250_C_and_1_bar": -105, "desorption": {"log10_prefactor_per_second_at_250_C": 14.0, "arrhenius_activation_energy_eV_at_250_C": {"r²SCAN+rVV10": 0.2, "rev-vdW-DF2": 0.14, "optB88-vdW": 0.17}, "log10_rate_constant_per_second": {"r²SCAN+rVV10": [11.6, 12.1, 12.4, 12.6], "rev-vdW-DF2": [12.4, 12.7, 12.9, 13.0], "optB88-vdW": [11.9, 12.4, 12.6, 12.8], "spread": [0.8, 0.6, 0.5, 0.4]}}, "log10_share_of_sites_taken_if_it_did_not_react": {"r²SCAN+rVV10": [-6.8, -7.3, -7.7, -7.9], "rev-vdW-DF2": [-7.6, -8.0, -8.2, -8.3], "optB88-vdW": [-7.2, -7.6, -7.9, -8.1], "spread": [0.8, 0.7, 0.5, 0.4]}}, "reactions": [{"equation": "CH₃S* + H₂O → MeSH + OH*", "vibrations": "calculated", "over_its_transition_state_from_the_bound_molecule": {"log10_prefactor_per_second_at_250_C": 10.0, "arrhenius_activation_energy_eV_at_250_C": {"r²SCAN+rVV10": 0.79, "rev-vdW-DF2": 0.8, "optB88-vdW": 0.76}, "log10_rate_constant_per_second": {"r²SCAN+rVV10": [0.5, 2.3, 3.6, 4.4], "rev-vdW-DF2": [0.4, 2.2, 3.5, 4.4], "optB88-vdW": [0.9, 2.7, 3.8, 4.7], "spread": [0.5, 0.5, 0.3, 0.3]}}, "log10_reverse_rate_constant_per_second": {"r²SCAN+rVV10": [12.7, 12.6, 12.5, 12.5], "rev-vdW-DF2": ["at once", 13.0, 12.9, 12.8], "optB88-vdW": [12.9, 12.8, 12.7, 12.7], "spread": [null, 0.4, 0.4, 0.3]}, "desorption_of_its_by_product": "at once", "log10_chance_that_a_colliding_molecule_reacts_before_it_leaves": {"r²SCAN+rVV10": [-11.2, -9.8, -8.8, -8.1], "rev-vdW-DF2": [-12.2, -10.5, -9.4, -8.6], "optB88-vdW": [-11.0, -9.7, -8.8, -8.1], "spread": [1.2, 0.8, 0.6, 0.5]}, "log10_rate_per_site_per_second": {"r²SCAN+rVV10": [-6.4, -5.0, -4.1, -3.5], "rev-vdW-DF2": [-7.4, -5.7, -4.7, -4.0], "optB88-vdW": [-6.3, -5.0, -4.1, -3.4], "spread": [1.1, 0.7, 0.6, 0.6]}}]}, "run_times": ["r²SCAN+rVV10 relaxation, with the learned potential PET-MAD choosing the steps, 5 runs (150 to 156 atoms): 141 to 2,369 s each on 16 vCPUs (AMD EPYC, Intel Xeon).", "r²SCAN+rVV10 single point, with a search for lower electronic states, 8 runs (150 to 156 atoms): 886 to 1,992 s each on 16 vCPUs (AMD EPYC, Intel Xeon).", "r²SCAN+rVV10 relaxation of a molecule in the DFT code, with the learned potential PET-MAD choosing the steps, 2 runs (3 to 6 atoms): 14 to 27 s each on 8 vCPUs (AMD EPYC, Intel Xeon).", "r²SCAN+rVV10 single point of a molecule in the DFT code, with a search for lower electronic states, 2 runs (3 to 6 atoms): 15 to 34 s each on 8 vCPUs (AMD EPYC, Intel Xeon).", "search for the step's paths with the learned potential PET-MAD and D3(BJ) (156 atoms): 5,364 s on 32 vCPUs (Intel Xeon).", "r²SCAN+rVV10 search for saddles and their ends in the DFT code, with the learned potential PET-MAD choosing the steps (156 atoms): 10,599 s on 16 vCPUs (AMD EPYC).", "anneals by molecular dynamics, and relaxations with a learned potential, and not DFT (150 atoms): 74 s on one shared H100.", "rev-vdW-DF2 single point of a molecule in the DFT code, with a search for lower electronic states, 2 runs (3 to 6 atoms): 9 to 139 s each on 8 vCPUs (AMD EPYC, Intel Xeon).", "optB88-vdW single point of a molecule in the DFT code, with a search for lower electronic states, 2 runs (3 to 6 atoms): 16 to 139 s each on 8 vCPUs (AMD EPYC, Intel Xeon).", "RPBE single point of a molecule in the DFT code, with a search for lower electronic states, 2 runs (3 to 6 atoms): 6 to 116 s each on 8 vCPUs (AMD EPYC, Intel Xeon).", "rev-vdW-DF2 single point, with a search for lower electronic states (153 atoms): 1,091 s on 16 vCPUs (Intel Xeon).", "optB88-vdW single point, with a search for lower electronic states (153 atoms): 721 s on 16 vCPUs (Intel Xeon).", "RPBE single point, with a search for lower electronic states (153 atoms): 867 s on 16 vCPUs (Intel Xeon).", "rev-vdW-DF2 single points on 4 structures in the DFT code, with a search for lower electronic states (156 atoms): 6,416 s on 16 vCPUs (Intel Xeon).", "optB88-vdW single points on 4 structures in the DFT code, with a search for lower electronic states (156 atoms): 4,238 s on 16 vCPUs (Intel Xeon).", "RPBE single points on 4 structures in the DFT code, with a search for lower electronic states (156 atoms): 4,337 s on 16 vCPUs (Intel Xeon).", "r²SCAN+rVV10 force constants by finite differences in the DFT code, 5 runs (150 to 156 atoms): 1,066 to 2,441 s each on 16 vCPUs (AMD EPYC, Intel Xeon).", "r²SCAN+rVV10 force constants by finite differences in the DFT code, 2 runs (3 to 6 atoms): 57 to 189 s each on 8 vCPUs (AMD EPYC, Intel Xeon)."]}